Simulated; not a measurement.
{"material": "amorphous SiO₂/largely crystalline HfO₂ with an oxide layer of 50% Mo and 50% Zr", "family": "dipole layers between amorphous silica and largely crystalline hafnia", "design": {"dopant": "Zr", "codopant": "Mo", "share": 50}, "added_cations_1e14_per_cm2": {"Mo": 3.63, "Zr": 3.63}, "method": "Learned potentials made this structure. NEP89 quenched the two films, and PET-MAD relaxed them, and then, with every mass set to 25 u, melted the middle of the stack at 5000 K, held it at 3200 K for 4.5 ps, cooled it to 1400 K in 9 ps and then to 100 K, and relaxed it. r²SCAN at 500 eV (PAW, Γ point, dipole correction) then relaxed it for up to 12 steps, towards 0.12 eV/Å. Atoms tagged 0 stayed where the potentials put them, and those tagged 2 moved as one body. The undoped stacks' and crystalline oxides' values were calculated beforehand in the DFT code, with the same PAW files. A threshold shift is the vacuum step of a blank, which is the same stack with a layer of HfO₂, less this stack's.", "check_against_measurements": "This method missed its check: for six elements, differences between mean shifts were 0.32 V off, where 0.25 was allowed and predicting no change gives 0.44. That supports a large change's direction, and not its size. The other quantities are unchecked. No measured shift was compared for Mo. No measured shift was compared for Zr.", "limits": "There is no silicon channel, gate metal or fixed charge, and the layer was put at the interface by hand. The potentials have no explicit long-range electrostatics. PET-MAD's energies favour large dipoles more than r²SCAN's do, so it probably exaggerates differences between layers. The slab's free faces can set its gap. The melt's height is fixed by an assumed volume for each oxide, which the added thickness mostly repeats.", "note": "This is one small glass. Its step scatters from glass to glass by 0.6 to 1.2 V, depending on the layer, so only the mean of many is a prediction. A state's shares are as the DFT code divides it among the atoms, and another division would give other shares.", "zero_of_the_shifts": "The blank only adds HfO₂ to HfO₂, which should shift nothing, yet its vacuum step lies 0.26 ± 0.05 V from that of the stack with no layer, for an unknown cause. So the zero of these shifts is unsure by about that much, and those from the blank were mostly more negative than the measured ones. This layer's mean shift is negative from the blank and positive from the stack with no layer, so the calculation doesn't show which way it moves a threshold.", "threshold_shift_of_all_cells_V": {"mean": -0.153, "standard_error": 0.071, "cells": 123, "mean_from_the_stack_with_no_layer": 0.115}, "r2SCAN": {"vacuum_step_hafnia_less_silica_eV": -1.4, "slab_gap_eV": 2.898, "highest_filled_state_shares": {"O": 0.95, "Si": 0.0, "Hf": 0.05, "Mo": 0.0, "Zr": 0.0}, "lowest_empty_state_shares": {"O": 0.41, "Si": 0.0, "Hf": 0.06, "Mo": 0.52, "Zr": 0.01}, "threshold_shift_V": 0.449, "largest_force_left_eV_per_angstrom": 0.044, "dopants": {"Mo": {"effective_coordination_number": 3.81, "oxygen_bond_angstrom": 1.758, "share_of_its_oxygens_on_Si": 0.12, "share_of_its_oxygens_on_Hf": 0.31}, "Zr": {"effective_coordination_number": 5.17, "oxygen_bond_angstrom": 2.073, "share_of_its_oxygens_on_Si": 0.21, "share_of_its_oxygens_on_Hf": 0.53}}, "Si_O_Si_bridges": 45, "oxygens_on_one_Si": 6, "O_O_bonds": 0}, "structure_from_the_learned_potentials": {"cell_angstrom": [10.5, 10.5, 30.0], "elements": "O O O O Si O O Si O O O Si O O Si O O Si O O O O O O O O O O Si O Si O Si O O Si O Si O O O O Si O Si O O Si O O Si Si Si O O Si O O O O O Si Si O Si Si O Si Si Si O O O O O O O O O O Hf Hf Hf Hf Hf O Hf O O Hf Hf O O O O O O O O Hf O O O Hf Hf O Hf O O Hf Hf O Hf O O Hf O O O O O O Hf O O Hf Hf Hf O O Hf Hf Hf O Hf O O O O O O O O O Mo O O O O O O O O O O Zr Zr Zr O Zr O O Mo O O O O O O O Mo Mo", "tags": "0100001010110000100011001011011001110111011010101010100011111110001101102121212122212111221212222211221212211112222121111221121121112222111112211111111111111111111111111111", "positions_angstrom": [[1.927, 1.31, 7.658], [8.8, 3.291, 17.836], [3.949, 4.829, 5.887], [0.362, 1.265, 5.537], [1.901, 1.433, 6.025], [4.692, 8.739, 5.403], [6.433, 6.689, 12.03], [2.369, 4.428, 6.017], [1.376, 1.078, 11.96], [0.579, 6.617, 7.461], [0.401, 5.99, 12.034], [4.988, 6.404, 12.727], [9.398, 4.539, 7.238], [5.057, 4.369, 8.088], [8.849, 8.543, 6.083], [2.846, 0.21, 5.511], [2.182, 9.136, 11.414], [0.757, 1.27, 8.775], [10.086, 7.746, 5.362], [2.122, 8.178, 5.882], [9.95, 9.987, 11.696], [8.485, 5.102, 11.931], [7.41, 8.107, 5.45], [7.438, 3.297, 8.463], [5.475, 2.462, 9.991], [5.612, 6.641, 6.697], [4.396, 8.24, 9.787], [2.293, 6.791, 10.396], [5.364, 5.053, 6.657], [10.422, 3.35, 12.17], [3.36, 4.022, 12.884], [6.166, 9.104, 7.521], [8.04, 3.655, 6.986], [2.513, 3.34, 11.701], [0.243, 5.184, 9.577], [8.885, 7.905, 9.26], [9.86, 1.13, 7.97], [0.998, 10.203, 11.2], [2.33, 4.55, 14.074], [0.8, 2.493, 9.824], [2.357, 2.89, 5.464], [8.188, 9.19, 9.921], [7.371, 5.834, 11.03], [6.804, 4.389, 6.176], [1.13, 2.585, 11.426], [1.598, 4.3, 7.473], [7.243, 7.574, 16.322], [5.981, 8.136, 6.213], [7.605, 0.948, 10.876], [1.528, 5.65, 5.262], [5.978, 1.049, 10.555], [9.491, 1.085, 6.383], [6.064, 3.735, 9.209], [8.904, 10.156, 5.931], [3.611, 9.394, 7.709], [0.962, 7.053, 5.944], [4.143, 5.184, 12.074], [10.344, 7.706, 9.962], [7.994, 6.637, 9.751], [0.944, 10.405, 9.598], [6.379, 4.786, 10.354], [8.403, 10.052, 11.254], [3.255, 7.99, 10.954], [8.875, 8.168, 7.657], [4.966, 9.235, 8.6], [0.256, 5.11, 7.976], [4.069, 7.687, 12.33], [9.915, 4.826, 12.634], [3.306, 9.262, 6.109], [0.722, 6.443, 10.512], [5.465, 0.008, 9.455], [8.444, 2.309, 6.163], [2.542, 6.644, 24.676], [2.58, 0.317, 20.986], [2.538, 1.395, 24.679], [4.762, 2.241, 16.223], [6.039, 9.084, 24.734], [9.62, 2.744, 20.888], [4.287, 1.434, 22.724], [9.466, 8.022, 20.76], [9.54, 5.273, 23.204], [4.29, 2.688, 24.308], [0.791, 7.936, 24.306], [9.392, 4.331, 19.609], [7.788, 7.937, 24.306], [2.623, 9.018, 14.438], [0.8, 6.936, 20.608], [9.53, 0.189, 21.037], [7.789, 1.437, 22.724], [0.79, 2.686, 24.307], [0.74, 1.586, 20.64], [2.54, 9.085, 24.738], [5.218, 6.367, 18.775], [0.791, 4.158, 22.918], [0.786, 1.436, 22.722], [2.54, 3.836, 24.736], [9.538, 6.641, 24.676], [7.787, 6.687, 22.721], [2.663, 5.586, 20.814], [2.468, 9.505, 19.3], [6.038, 6.644, 24.676], [9.54, 3.832, 24.729], [0.744, 0.411, 18.913], [2.542, 0.023, 23.209], [10.153, 1.83, 17.647], [6.039, 1.395, 24.679], [6.04, 5.273, 23.205], [6.345, 1.984, 18.442], [9.53, 5.567, 21.175], [7.644, 7.047, 20.654], [4.144, 1.794, 20.64], [7.789, 9.41, 22.918], [6.04, 0.024, 23.208], [9.54, 9.081, 24.73], [6.04, 3.835, 24.733], [7.847, 1.543, 20.527], [4.288, 6.685, 22.719], [9.64, 9.023, 17.059], [4.31, 8.697, 19.064], [2.348, 2.839, 20.774], [5.989, 5.543, 21.033], [4.289, 4.158, 22.919], [4.289, 7.935, 24.306], [10.455, 2.981, 15.994], [2.402, 4.391, 17.214], [7.79, 2.688, 24.307], [5.832, 8.085, 17.827], [6.189, 4.53, 18.99], [4.29, 9.408, 22.92], [2.556, 8.1, 20.816], [2.354, 4.264, 19.248], [4.436, 7.131, 20.635], [9.541, 0.023, 23.206], [0.794, 9.409, 22.92], [2.54, 5.273, 23.206], [7.789, 4.16, 22.917], [5.972, 0.852, 20.951], [6.532, 4.461, 16.93], [8.679, 0.796, 18.698], [4.448, 3.167, 13.706], [0.632, 5.468, 19.207], [9.54, 1.391, 24.679], [0.789, 6.684, 22.722], [5.347, 9.534, 14.418], [2.724, 8.252, 15.927], [6.036, 8.137, 21.102], [2.364, 9.49, 17.17], [5.306, 0.74, 12.026], [4.396, 3.539, 19.471], [7.106, 1.103, 14.48], [4.382, 7.712, 16.36], [5.776, 10.09, 17.094], [5.185, 5.956, 14.281], [0.665, 2.954, 18.911], [9.33, 7.902, 14.511], [5.527, 4.149, 15.092], [8.613, 4.16, 15.931], [1.247, 4.831, 15.652], [3.758, 0.902, 18.771], [9.482, 9.38, 19.223], [9.916, 4.877, 14.261], [7.592, 8.46, 18.954], [5.131, 1.166, 17.542], [7.931, 5.707, 19.098], [7.561, 9.468, 12.546], [9.556, 5.881, 16.582], [7.415, 3.428, 20.168], [7.331, 3.861, 14.493], [1.535, 6.859, 15.907], [0.789, 8.336, 19.094], [6.305, 0.008, 13.446], [9.012, 7.623, 16.133]]}, "structure_after_r2SCAN": {"cell_angstrom": [10.5, 10.5, 30.0], "elements": "O O O O Si O O Si O O O Si O O Si O O Si O O O O O O O O O O Si O Si O Si O O Si O Si O O O O Si O Si O O Si O O Si Si Si O O Si O O O O O Si Si O Si Si O Si Si Si O O O O O O O O O O Hf Hf Hf Hf Hf O Hf O O Hf Hf O O O O O O O O Hf O O O Hf Hf O Hf O O Hf Hf O Hf O O Hf O O O O O O Hf O O Hf Hf Hf O O Hf Hf Hf O Hf O O O O O O O O O Mo O O O O O O O O O O Zr Zr Zr O Zr O O Mo O O O O O O O Mo Mo", "tags": "0100001010110000100011001011011001110111011010101010100011111110001101102121212122212111221212222211221212211112222121111221121121112222111112211111111111111111111111111111", "positions_angstrom": [[1.927, 1.31, 7.658], [8.736, 3.578, 17.632], [3.949, 4.829, 5.887], [0.362, 1.265, 5.537], [1.901, 1.433, 6.025], [4.692, 8.739, 5.403], [6.416, 6.795, 11.911], [2.369, 4.428, 6.017], [1.336, 1.171, 11.957], [0.579, 6.617, 7.461], [0.492, 6.114, 11.988], [4.984, 6.453, 12.607], [9.398, 4.539, 7.238], [5.057, 4.369, 8.088], [8.849, 8.543, 6.083], [2.846, 0.21, 5.511], [2.156, 9.2, 11.44], [0.757, 1.27, 8.775], [10.086, 7.746, 5.362], [2.122, 8.178, 5.882], [9.913, 10.082, 11.687], [8.539, 5.275, 11.918], [7.41, 8.107, 5.45], [7.438, 3.297, 8.463], [5.428, 2.509, 9.987], [5.612, 6.641, 6.697], [4.427, 8.309, 9.835], [2.298, 6.908, 10.285], [5.364, 5.053, 6.657], [10.473, 3.492, 12.162], [3.464, 4.041, 12.645], [6.166, 9.104, 7.521], [8.04, 3.655, 6.986], [2.537, 3.386, 11.508], [0.255, 5.231, 9.576], [8.865, 7.959, 9.255], [9.86, 1.13, 7.97], [0.975, 10.272, 11.225], [2.508, 4.506, 13.92], [0.717, 2.517, 9.796], [2.357, 2.89, 5.464], [8.155, 9.225, 9.946], [7.388, 5.899, 10.984], [6.804, 4.389, 6.176], [1.116, 2.666, 11.372], [1.598, 4.3, 7.473], [7.028, 8.102, 15.997], [5.981, 8.136, 6.213], [7.54, 1.002, 10.858], [1.528, 5.65, 5.262], [5.924, 1.076, 10.49], [9.491, 1.085, 6.383], [6.072, 3.754, 9.209], [8.904, 10.156, 5.931], [3.611, 9.394, 7.709], [0.962, 7.053, 5.944], [4.154, 5.275, 11.86], [10.324, 7.774, 9.946], [7.982, 6.672, 9.682], [0.96, 10.43, 9.618], [6.454, 4.768, 10.367], [8.36, 10.125, 11.26], [3.231, 8.07, 10.948], [8.875, 8.168, 7.657], [4.966, 9.235, 8.6], [0.256, 5.11, 7.976], [4.016, 7.726, 12.326], [9.977, 4.986, 12.584], [3.306, 9.262, 6.109], [0.742, 6.53, 10.446], [5.459, 0.077, 9.343], [8.444, 2.309, 6.163], [2.391, 6.962, 24.48], [2.431, 0.597, 20.793], [2.387, 1.713, 24.483], [4.477, 2.533, 15.997], [5.889, 9.402, 24.539], [9.475, 3.034, 20.717], [4.136, 1.752, 22.529], [9.302, 8.32, 20.564], [9.39, 5.591, 23.009], [4.14, 3.005, 24.113], [0.64, 8.254, 24.111], [9.245, 4.603, 19.431], [7.638, 8.255, 24.111], [2.482, 9.25, 14.27], [0.636, 7.22, 20.405], [9.396, 0.479, 20.85], [7.638, 1.755, 22.528], [0.64, 3.004, 24.112], [0.602, 1.864, 20.456], [2.39, 9.403, 24.543], [5.098, 6.654, 18.57], [0.641, 4.476, 22.723], [0.635, 1.754, 22.527], [2.39, 4.154, 24.541], [9.388, 6.959, 24.481], [7.637, 7.004, 22.526], [2.513, 5.88, 20.65], [2.31, 9.766, 19.101], [5.888, 6.961, 24.481], [9.39, 4.15, 24.534], [0.609, 0.67, 18.723], [2.392, 0.341, 23.014], [10.058, 2.07, 17.468], [5.889, 1.712, 24.483], [5.889, 5.591, 23.01], [6.163, 2.234, 18.154], [9.374, 5.871, 20.974], [7.492, 7.324, 20.444], [4.003, 2.067, 20.447], [7.639, 9.728, 22.723], [5.889, 0.341, 23.013], [9.39, 9.399, 24.534], [5.89, 4.153, 24.538], [7.715, 1.832, 20.348], [4.137, 7.002, 22.524], [9.488, 9.462, 16.863], [4.156, 8.974, 18.86], [2.216, 3.115, 20.628], [5.847, 5.848, 20.842], [4.139, 4.476, 22.724], [4.139, 8.253, 24.111], [10.493, 3.275, 15.897], [2.396, 4.611, 17.108], [7.64, 3.005, 24.112], [5.67, 8.372, 17.604], [6.043, 4.814, 18.739], [4.139, 9.726, 22.724], [2.398, 8.387, 20.614], [2.219, 4.526, 19.12], [4.3, 7.427, 20.435], [9.391, 0.341, 23.011], [0.643, 9.727, 22.724], [2.39, 5.59, 23.011], [7.639, 4.477, 22.722], [5.829, 1.14, 20.753], [6.444, 4.693, 16.712], [8.547, 1.114, 18.54], [4.637, 3.186, 13.328], [0.495, 5.729, 19.024], [9.39, 1.709, 24.484], [0.638, 7.002, 22.526], [5.189, 9.493, 14.245], [2.577, 8.42, 15.727], [5.896, 8.444, 20.873], [2.187, 9.634, 16.982], [5.164, 0.676, 11.889], [4.275, 3.809, 19.323], [6.684, 1.243, 14.456], [4.225, 7.889, 16.163], [5.498, 10.356, 16.859], [5.206, 5.932, 14.126], [0.546, 3.201, 18.755], [9.278, 8.242, 14.333], [5.594, 4.103, 14.857], [8.625, 4.513, 15.803], [1.383, 4.909, 15.443], [3.56, 1.194, 18.561], [9.331, 9.665, 19.025], [10.005, 5.122, 14.204], [7.455, 8.705, 18.705], [4.902, 1.447, 17.306], [7.778, 5.963, 18.904], [7.533, 9.592, 12.574], [9.24, 6.361, 16.458], [7.262, 3.686, 19.916], [7.462, 3.912, 14.382], [1.485, 6.954, 15.645], [0.619, 8.6, 18.894], [6.133, 0.048, 13.362], [8.805, 8.067, 15.935]]}, "run_times": ["melt and quench of 2 cells with the learned potential PET-MAD, 64 runs (172 atoms): 2,144 to 6,633 s each on 4 vCPUs (AMD EPYC, Intel Xeon).", "r²SCAN relaxation, 127 runs (172 atoms): 118 to 975 s each on 16 vCPUs (AMD EPYC, Intel Xeon).", "HSE06 single point, 4 runs (172 atoms): 532 to 841 s each on 16 vCPUs (AMD EPYC)."]}